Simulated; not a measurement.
{"formula": "Cu3NbTe2Se2", "space_group": "Cmm2", "property": "large polarons", "method": {"name": "r²SCAN+rVV10, by Fröhlich's model and Feynman's solution of it, from the band masses, the Born charges and the vibrations at Γ, with the response to a field in r²SCAN", "program": "dft", "known_error": "In our tests on six simple semiconductors and halides, the electrons' coupling lay within 20% of the value that follows from measurements in five (listed by Devreese, arXiv:cond-mat/0004497) and was half of it in CuCl (whose measured phonon we took from memory), and holes, edges of d or f bands and compounds of Pb, Bi or Po weren't tested."}, "notes": ["Spin–orbit coupling is left out. Where an edge is made of the levels of Te or Se, other than s levels, it can change that carrier's mass severalfold, and the other values change with the mass.", "Masses are in electron masses, at the polar phonons' energy from each band edge, and α is the Fröhlich coupling. The model leaves out short-range forces, which can trap a carrier whatever its α.", "Here k is in the reciprocal vectors of the cell that is given.", "The remaining notes are on the crystal's structure and ground state.", "r²SCAN+rVV10 puts Cu's and Ag's filled d levels too high, so such a compound's gap is typically 0.6 to 1.1 eV too narrow, and can close."], "caution": "Some of these results are doubtful; see the notes after them.", "structure": {"cell": {"a": 8.076, "b": 8.251, "c": 5.742}, "sites": [["Cu", "2a", 0, 0, 0], ["Cu", "4c", 0.25, 0.25, 0.4865], ["Nb", "2a", 0, 0, 0.4936], ["Te", "4d", 0.2685, 0, 0.7588], ["Se", "4e", 0, 0.2421, 0.2472]], "relaxed_in": "r²SCAN+rVV10", "starting_structure": "a calculated one from the Materials Project"}, "values": {"electron_frohlich_coupling": null, "electron_polaron_binding_meV": null, "electron_polaron_mass_m_e": null, "hole_frohlich_coupling": 0.073, "hole_polaron_binding_meV": 1.8, "hole_polaron_mass_m_e": 0.45, "mean_longitudinal_polar_phonon_meV": 24}, "ground_state": {"method": "r²SCAN+rVV10", "program": "dft", "energy_above_hull_meV_per_atom": 2, "magnetic_order": "none"}, "notes_on_the_results": {"notes": ["ε∞ is 8.32 and ε₀ is 8.63, and 1/ε∞ − 1/ε₀, as a mean over directions, is 0.00433. The longitudinal polar modes that screen most lie between 15 and 39 meV.", "Electrons, at the zone-boundary point k = (0, 0, 0.5): the conductivity mass is 0.95, and α uses ⟨√m⟩² = 1.0. Summed over the polar modes, α is 0.11, and with a mean phonon of 25 meV the length √(ħ/2mω) is 12.3 Å. The polaron is bound by 2.6 meV, and its mass is 0.97. By direction and band, the masses run from about 0.59 to 2.2 or more, so one mass stands for them only roughly. None of these numbers for the electrons counts as a value, since in r²SCAN+rVV10 another valley at a point near k = (0.5, 0.5, 0), or a flat stretch of the band, lies within 0.05 eV of their edge, and the model leaves that out.", "Holes, at the zone-boundary point k = (0, 1, 0.5): the conductivity mass is 0.44, and α uses ⟨√m⟩² = 0.46. Summed over the polar modes, α is 0.07, and with a mean phonon of 24 meV the length √(ħ/2mω) is 18.4 Å. The polaron is bound by 1.8 meV, and its mass is 0.45.", "With so narrow a calculated gap, ε∞ and a light band's mass can be far off, and the polarons' values with them."]}, "run_times": {"this_property": ["r²SCAN+rVV10 finite-difference Γ-point phonons with their ground state (8 atoms, 96 k-points): 61 s on 16 vCPUs (AMD EPYC).", "r²SCAN DFPT permittivity and Born charges with their ground state (8 atoms, 96 k-points, further k-points of its own for the field's response): 31 s on 16 vCPUs (AMD EPYC).", "r²SCAN+rVV10 single point with band energies, 5 runs (8 atoms, 48 k-points): from 11 s (bands at 15 k-points) to 26 s (bands at 56 k-points) on 4 vCPUs (AMD EPYC), summing to 82 s.", "Together these used 30 vCPU-minutes."]}}